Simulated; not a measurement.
{"formula": "SrLa2Se4", "space_group": "Fd-3m", "property": "orbital make-up of the electronic states", "method": {"name": "r²SCAN+rVV10, with Löwdin's projections of the states", "program": "our DFT code", "known_error": "In our tests on 61 crystals, our DFT code and VASP agreed within 0.05 eV on a centre and 1 point on a share nine times in ten, but another choice of orbitals often changes a share by 10 to 60% of itself, and typically moves a centre by 0.1 eV, or by 0.3 for an early metal's d and 0.7 for a metal's p."}, "notes": ["Our DFT code projects the states on free atoms' orbitals, made orthogonal by Löwdin's method, and our own script averages over energy, so counts and shares are approximate.", "A shell's centre is the mean energy of the middle 80% of its filled states, over all its element's atoms, and its marks are the means around their 10% and 90% points. Its count includes its share of the bonds, so a formally empty shell has one too.", "Energies are from the valence-band top, and states are counted down to −12 eV, or −17 for La 5d and Se 4p. A shell may have gaps between its marks, so its centre is a mean and needn't be a level. Weight in a distant band can pull a mark far out, and the centre too.", "The shares of the highest filled and the lowest empty state are means over any states that are degenerate with them. Those within 0.3 eV can differ, since a flatter band nearby can outweigh that state.", "The rest of the states lies in shells that aren't named, such as most elements' outer s, or in no orbital, as between the atoms. Most metals' empty p shells aren't projected on, so their neighbours' counts and shares take in part of that weight.", "The empty d shell of Sr is projected on for the shares, and not for the counts.", "The d shells of Sr and La are wide enough to take in part of the neighbours' states, so their weight in the filled states can be too high.", "The f shell of La is empty in the free atom, so its count is mixed in from other states, and its weight in the filled states depends much on the projection.", "r²SCAN puts the empty f levels of La too low, so their share of the lowest empty states can be too high.", "These states are calculated without spin–orbit coupling, which would split Se 4p.", "The remaining notes are on the crystal's structure and ground state.", "The gap in r²SCAN+rVV10 is typically 20 to 30% too narrow, by our tests."], "caution": "The crystal's structure or ground state is in some doubt; see the notes after the results.", "structure": {"origin_choice": 2, "cell": {"a": 12.594}, "sites": [["Sr", "8a", 0.125, 0.125, 0.125], ["La", "16d", 0.5, 0.5, 0.5], ["Se", "32e", 0.2615, 0.2615, 0.2615]], "relaxed_in": "r²SCAN+rVV10", "starting_structure": "a guess, made by putting other elements into a known structure and scaling its cell"}, "values": {"filled_shells": {"La 5d": {"electrons_per_atom": 1.7, "centre_eV": null, "lower_mark_eV": null, "upper_mark_eV": -0.8}, "La 4f": {"electrons_per_atom": 0.2, "centre_eV": -0.55, "lower_mark_eV": -3.0, "upper_mark_eV": -0.1}, "Se 4p": {"electrons_per_atom": 4.9, "centre_eV": -1.05, "lower_mark_eV": -1.9, "upper_mark_eV": -0.2}}, "shares_within_0.3_eV_of_the_valence_band_top_percent": {"Se 4p": 89, "La 4f": 5, "La 5d": 2, "Sr 4d": 2, "the rest": 3}, "shares_within_0.3_eV_of_the_conduction_band_bottom_percent": {"La 5d": 80, "Sr 4d": 9, "La 4f": 5, "Se 4p": 3, "the rest": 3}, "shares_of_the_highest_filled_state_percent": {"Se 4p": 92, "La 4f": 5, "the rest": 2}, "shares_of_the_lowest_empty_state_percent": {"La 5d": 85, "Sr 4d": 11, "Se 4p": 2, "the rest": 3}}, "ground_state": {"method": "r²SCAN+rVV10", "program": "our DFT code", "energy_above_hull_meV_per_atom": 153, "magnetic_order": "none"}, "notes_on_the_results": {"notes": ["Part of La 5d lies far down, among the s bands, which pull its lower mark down to −10.3 eV, and can pull its centre too, which comes out at −2.21 eV, so neither is given as a value.", "The remaining notes are on the crystal's structure and ground state.", "The crystal lies 153 meV per atom above another structure of this formula, one from the Materials Project in space group I-42d."]}, "run_times": {"this_property": ["Our DFT code, r²SCAN+rVV10 single point with density of states, 2 runs (14 atoms, 4×4×4 k-mesh, 8×8×8 k-mesh for the density of states): 15 to 16 s each on 16 vCPUs (AMD EPYC).", "Of these, the runs added for the analysis of the shells (methods run: r²SCAN+rVV10) used 4.0 vCPU-minutes.", "Of these, the runs added for the analysis of the band edges (methods run: r²SCAN+rVV10) used 4.3 vCPU-minutes.", "A calculation may also rest on runs that weren't added for it."]}}